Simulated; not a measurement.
{"guest": "Ti", "face": "hexagonal MoSi₂(10-11)", "about": "Ti in place of Mo, from the face inwards. That bears on whether it gathers at the face of a growing film of MoSi2, or is buried in it. The face was cut from the crystal with a = 4.61, c = 6.60 Å, with Si outermost.", "method": "Plane-wave PAW DFT in VASP 6.6.1, with its usual datasets at 450 eV. rev-vdW-DF2 made the structures, from the proposals of the learned potential PET-MAD. RPBE, BEEF-vdW and r²SCAN+rVV10 are single points on those, with all lengths scaled to each one's own lattice. The face is an ideal one, in a small cell with no other defect, and energies are electronic unless they say otherwise. The slab is Mo18Si40, 10.2 Å thick with its lowest 18 atoms held, in a cell of 0.71 nm² by 23.8 Å. Its k-mesh is 3×3 for structures and 4×4 shifted for energies, which are extrapolated from a Gaussian smearing of 0.2 eV, and have a dipole correction. The slab's runs have no spin, and each state was tested for a magnet from one start in rev-vdW-DF2. Against rev-vdW-DF2's, lengths are +0.5% in RPBE, +0.0% in BEEF-vdW, -0.5% in r²SCAN+rVV10. The guest is counted from solid Ti, and the atom that it replaces from solid Mo, which needn't be in equilibrium with this compound.", "search": "One Mo atom was replaced in each of 4 of its planes. At each site, PET-MAD relaxed 32 starts up to 1.5 Å off the site, and DFT the lowest one or two that stayed within 2.4 Å of it and left the other atoms on theirs. Any structure in which whole planes of the film had slid was set aside, even if lower, since these values are for the unfaulted film. The guest may be lower between the atoms, on top of the face, or where a neighbour has filled the site, none of which is sought here, and nor is any barrier.", "known_errors": ["Our check against measurements, mostly quoted ones, had only lone atoms in pure metals, with no halogen and only two on a lattice site. It added the interstitials' zero-point energies. For the deepest H's energy against the enthalpy of solution in the bulk, in 14 cases (H), rev-vdW-DF2 was off by a mean 0.11 eV (24% of their mean size), and by 21% in the changes between them, which met our mark. The first figure is 42% in RPBE, 52% in BEEF-vdW and 23% in r²SCAN+rVV10. For the face's state against the deepest, beside the enthalpy of segregation, in 15 cases (C, S, Si and H), rev-vdW-DF2 was off by a mean 0.29 eV (23% of their mean size), and by 56% in the changes between them, which missed our mark. The first figure is 25% in RPBE, 25% in BEEF-vdW and 30% in r²SCAN+rVV10. Those on a lattice site were off by 0.70 eV (50%) and 0.75 eV (79%), against measurements that we had marked beforehand as weak.", "In random samples, the differences between a case's states and tops moved by a mean 0.01 eV (1% of their mean size) and at most 0.10 eV, in 174 cases, with two more k-points each way in rev-vdW-DF2. Lone atoms' formation energies then moved by a mean 0.01 eV (1% of their mean size) and at most 0.14 eV, in 171 cases. The Bader charges' grid wasn't tested.", "Our DFT code, a second code with its own datasets, differed on the energies between states and tops by a mean 0.02 eV (1% of their mean size) and at most 0.14 eV, in 122 cases, and in r²SCAN+rVV10 by a mean 0.02 eV (1% of their mean size) and at most 0.15 eV, in 122 cases. It didn't repeat the formation energies.", "On lattice sites, a larger slab moved those differences in rev-vdW-DF2 by a mean 0.11 eV (13% of their mean size) and at most 0.53 eV, in 18 cases, and the formation energies by a mean 0.09 eV (5% of their mean size) and at most 0.59 eV, in 20 cases.", "Between the atoms, a larger slab moved those differences in rev-vdW-DF2 by a mean 0.08 eV (4% of their mean size) and at most 0.37 eV, in 9 cases, and the formation energies by a mean 0.05 eV (4% of their mean size) and at most 0.20 eV, in 9 cases.", "With three times the starts, on the same potential, 1 of 119 states and 1 of 15 tops were new or over 0.05 eV lower."], "sites": [{"site_under_the_outermost_atoms_Å": 1.2, "the_guest_lies": "in the site", "formation_energy_eV": {"rev-vdW-DF2": -0.26, "RPBE": -0.14, "BEEF-vdW": -0.16, "r²SCAN+rVV10": -0.2, "range": "0.12 eV, 63% of their mean size", "signs": "agree"}, "energy_over_that_at_4.6_Å_eV": {"rev-vdW-DF2": 0.09, "RPBE": 0.08, "BEEF-vdW": 0.09, "r²SCAN+rVV10": 0.07, "range": "0.02 eV, of values near zero", "signs": "agree"}, "in_rev-vdW-DF2": {"move_off_the_site_Å": 0.16, "height_over_the_clean_face's_outermost_atoms_Å": -1.04, "nearest_neighbours_Å": {"Si": [2.55, 2.59, 2.6, 2.67, 2.68, 2.69, 2.72, 2.75]}, "bader_charge_e": 1.14, "largest_move_of_a_film_atom_Å": 0.14, "it_and_its_neighbours_Å": "Ti 0.00 0.00 -1.04; Si -2.45 -0.71 -1.03; Si -1.05 -0.29 -3.40; Si 1.83 1.78 -0.56; Si -1.24 2.12 0.00; Si 1.37 -1.99 -2.21; Si 0.08 2.42 -2.21; Si 1.38 0.49 -3.34; Si 0.08 -2.53 0.04"}}, {"site_under_the_outermost_atoms_Å": 1.7, "the_guest_lies": "in the site", "formation_energy_eV": {"rev-vdW-DF2": -0.55, "RPBE": -0.42, "BEEF-vdW": -0.43, "r²SCAN+rVV10": -0.51, "range": "0.13 eV, 27% of their mean size", "signs": "agree"}, "energy_over_that_at_4.6_Å_eV": {"rev-vdW-DF2": -0.19, "RPBE": -0.2, "BEEF-vdW": -0.18, "r²SCAN+rVV10": -0.24, "range": "0.06 eV, 30% of their mean size", "signs": "agree"}, "in_rev-vdW-DF2": {"move_off_the_site_Å": 0.14, "height_over_the_clean_face's_outermost_atoms_Å": -1.53, "nearest_neighbours_Å": {"Si": [2.57, 2.6, 2.61, 2.63, 2.64, 2.65, 2.69, 2.71, 2.86]}, "bader_charge_e": 1.14, "largest_move_of_a_film_atom_Å": 0.11, "it_and_its_neighbours_Å": "Ti 0.00 0.00 -1.53; Si 2.48 -0.39 -0.99; Si -1.83 -1.72 -2.18; Si 1.29 -1.95 -2.68; Si 1.28 1.67 0.04; Si -1.40 2.03 -0.59; Si -1.79 0.71 -3.35; Si -0.03 2.41 -2.72; Si -0.04 -2.52 -0.54; Si 1.36 0.41 -4.01"}}, {"site_under_the_outermost_atoms_Å": 2.4, "the_guest_lies": "in the site", "formation_energy_eV": {"rev-vdW-DF2": -0.15, "RPBE": -0.02, "BEEF-vdW": -0.05, "r²SCAN+rVV10": -0.08, "range": "0.13 eV, of values near zero", "signs": "too near zero to tell"}, "energy_over_that_at_4.6_Å_eV": {"rev-vdW-DF2": 0.2, "RPBE": 0.2, "BEEF-vdW": 0.2, "r²SCAN+rVV10": 0.19, "range": "0.01 eV, 5% of their mean size", "signs": "agree"}, "in_rev-vdW-DF2": {"move_off_the_site_Å": 0.05, "height_over_the_clean_face's_outermost_atoms_Å": -2.32, "nearest_neighbours_Å": {"Si": [2.51, 2.55, 2.58, 2.61, 2.63, 2.64, 2.65, 2.72, 2.78, 2.79], "Mo": [3.1, 3.14]}, "bader_charge_e": 1.09, "largest_move_of_a_film_atom_Å": 0.06, "it_and_its_neighbours_Å": "Ti 0.00 0.00 -2.32; Si -1.08 -1.54 -3.98; Si -2.46 0.52 -2.73; Si 2.46 0.75 -2.21; Si 1.33 -1.95 -3.42; Si 1.41 0.38 -4.51; Si 1.14 0.31 0.04; Si -1.24 -0.22 0.01; Si 0.02 2.49 -3.43; Si -1.30 2.04 -0.97; Si 0.03 -2.41 -0.92; Mo -1.06 0.90 -5.09; Mo 2.41 -1.66 -1.20"}}, {"site_under_the_outermost_atoms_Å": 4.6, "the_guest_lies": "in the site", "formation_energy_eV": {"rev-vdW-DF2": -0.35, "RPBE": -0.23, "BEEF-vdW": -0.24, "r²SCAN+rVV10": -0.27, "range": "0.12 eV, 44% of their mean size", "signs": "agree"}, "in_rev-vdW-DF2": {"move_off_the_site_Å": 0.03, "height_over_the_clean_face's_outermost_atoms_Å": -4.54, "nearest_neighbours_Å": {"Si": [2.53, 2.57, 2.58, 2.59, 2.64, 2.65, 2.68, 2.71, 2.73, 2.76], "Mo": [3.14]}, "bader_charge_e": 1.1, "largest_move_of_a_film_atom_Å": 0.05, "it_and_its_neighbours_Å": "Ti 0.00 0.00 -4.54; Si 1.77 1.73 -4.00; Si -2.46 -0.74 -4.52; Si -1.08 -0.29 -6.87; Si 1.73 -0.65 -2.73; Si -0.05 -2.35 -3.34; Si 0.05 2.39 -5.69; Si 1.32 0.45 -6.84; Si 1.37 -2.03 -5.71; Si -1.38 -0.41 -2.23; Si -1.38 2.06 -3.34; Mo -1.10 -2.71 -5.67"}}], "run_times": ["rev-vdW-DF2 single points on a crystal at several volumes in VASP, 3 runs (1 to 9 atoms): 353 to 539 s each on 16 vCPUs (AMD EPYC, Intel Xeon).", "RPBE single points on a crystal at several volumes in VASP, 3 runs (1 to 9 atoms): 25 to 166 s each on 16 vCPUs (AMD EPYC, Intel Xeon).", "BEEF-vdW single points on a crystal at several volumes in VASP, 3 runs (1 to 9 atoms): 420 to 733 s each on 16 vCPUs (AMD EPYC).", "r²SCAN+rVV10 single points on a crystal at several volumes in VASP, 3 runs (1 to 9 atoms): 94 to 584 s each on 16 vCPUs (AMD EPYC).", "a search with the learned potential PET-MAD, 5 runs (58 atoms): 49 to 66 s each on 16 vCPUs (AMD EPYC).", "rev-vdW-DF2 relaxation of a slab in VASP, with the learned potential PET-MAD choosing the steps, 8 runs (58 atoms): 481 to 1,262 s each on 16 vCPUs (AMD EPYC, Intel Xeon).", "rev-vdW-DF2 single point on a slab in VASP, with Bader's charges by critic2, 5 runs (58 atoms): 423 to 920 s each on 16 vCPUs (AMD EPYC, Intel Xeon).", "RPBE, BEEF-vdW and r²SCAN+rVV10 single points on a slab in VASP, 5 runs (58 atoms): 1,697 to 2,286 s each on 16 vCPUs (AMD EPYC, Intel Xeon).", "rev-vdW-DF2 test for spin in VASP, 5 runs (58 atoms): 929 to 1,175 s each on 16 vCPUs (AMD EPYC)."]}